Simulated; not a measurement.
{"formula": "Y2ZnGe2", "space_group": "C2/m", "property": "orbital make-up of the electronic states", "method": {"name": "r²SCAN, with Löwdin's projections of the states", "program": "our DFT code", "known_error": "In our tests on 61 crystals, our DFT code and VASP agreed within 0.05 eV on a centre and 1 point on a share nine times in ten, but another choice of orbitals often changes a share by 10 to 60% of itself, and typically moves a centre by 0.1 eV, or by 0.3 for an early metal's d and 0.7 for a metal's p."}, "notes": ["Our DFT code projects the states on free atoms' orbitals, made orthogonal by Löwdin's method, and our own script averages over energy, so counts and shares are approximate.", "A shell's centre is the mean energy of the middle 80% of its filled states, over all its element's atoms, and its marks are the means around their 10% and 90% points. Its count includes its share of the bonds, so a formally empty shell has one too.", "In our tests against measurement (in arXiv:1505.05245 and arXiv:2007.11150), r²SCAN put the d states of Zn and Cd 1.6 to 3.2 eV too high.", "Energies are from the Fermi level, and states are counted down to −17 eV. A shell may have gaps between its marks, so its centre is a mean and needn't be a level. Weight in a distant band can pull a mark far out, and the centre too.", "Densities of states are of both spins, and are converged to about 5%, except beside narrow peaks and in dips. Those at the Fermi level are averaged over about 0.1 eV, so beside a steep edge they take in its tail.", "The rest of the states lies in shells that aren't named, such as most elements' outer s, or in no orbital, as between the atoms. Most metals' empty p shells aren't projected on, so their neighbours' counts and shares take in part of that weight.", "The d shell of Y is wide enough to take in part of the neighbours' states, so its weight in the filled states and at the Fermi level can be too high."], "caution": "The crystal's structure or ground state is in some doubt; see the notes after the results.", "values": {"filled_shells": {"Y 4d": {"electrons_per_atom": 2.2, "centre_eV": -2.32, "lower_mark_eV": -7.6, "upper_mark_eV": -0.4}, "Zn 3d": {"electrons_per_atom": 9.9, "centre_eV": -7.8, "lower_mark_eV": -8.1, "upper_mark_eV": -7.5}, "Ge 4s": {"electrons_per_atom": 1.4, "centre_eV": -8.91, "lower_mark_eV": -10.5, "upper_mark_eV": -4.8}, "Ge 4p": {"electrons_per_atom": 3.3, "centre_eV": -2.88, "lower_mark_eV": -6.0, "upper_mark_eV": -1.1}}, "states_at_the_fermi_level_per_eV_per_atom": 0.33, "mean_states_per_eV_per_atom_in_ranges_from_the_fermi_level": {"−1.5 to 0 eV": 0.42, "−0.3 to 0 eV": 0.35, "0 to 0.3 eV": 0.43, "0 to 1.5 eV": 0.4}, "shares_at_the_fermi_level_percent": {"Y 4d": 62, "Ge 4p": 26, "Ge 4s": 2, "Zn 3d": 1, "the rest": 9}, "states_at_the_fermi_level_per_eV_per_atom_of_its_element": {"Y 4d": 0.52, "Zn 3d": 0.016, "Ge 4s": 0.019, "Ge 4p": 0.21}}, "structure": {"cell": {"a": 10.909, "b": 4.217, "c": 10.209, "beta": 116.69}, "sites": [["Y", "4i", 0.002, 0, 0.1739], ["Y", "4i", 0.1858, 0, 0.6042], ["Zn", "4i", 0.2919, 0, 0.1544], ["Ge", "4i", 0.3499, 0, 0.9276], ["Ge", "4i", 0.4692, 0, 0.6088]], "relaxed_in": "r²SCAN", "starting_structure": "a calculated one from the Alexandria database"}, "ground_state": {"method": "r²SCAN", "program": "our DFT code", "energy_above_hull_meV_per_atom": 68, "magnetic_order": "antiferromagnetic"}, "notes_on_the_results": {"notes": ["Within 1.5 eV of the Fermi level the density of states, per eV and atom and averaged over about 0.1 eV, is highest (0.60) at the upper end of that range. Within 1.5 eV of the Fermi level it is lowest (0.19) at +0.95 eV.", "The remaining notes are on the crystal's structure and ground state.", "Only some starts reach its moments, and DFT often gives such a metal moments that the real one lacks, so this one's may not be real."]}, "run_times": {"this_property": ["Our DFT code, r²SCAN single point with density of states, 2 runs (20 atoms, 144 k-points, 896-point k-mesh for the density of states, spin-polarised): 4.4 to 4.8 min each on 16 vCPUs."]}}